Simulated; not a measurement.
{"series": "On surfaces of AlF₃, a metal atom takes 1 dmae in exchange for the surface's halide", "what_changes": "the face or the site", "about": "These values are gathered from the members' own records, and the series may have further members that aren't given here. A pair of members is compared in the methods that have both. The methods disagree on it if two put it in opposite orders, each by more than any stated margin, and it's otherwise too close to tell if one is within that margin. Signs are counted likewise. A percentage is null where the mean size is within the margin. Agreement between methods doesn't show that they're right.", "quantities": [{"quantity": "the energy to take up the last ligand from its acid, in eV", "methods_and_checks": ["A model of a step in thermal atomic layer etching. Materials and reagents are varied systematically, so this pair needn't be a known or workable etch. Each value is the energy of its equation's right side less the left, so a large positive one is a very unfavourable step. What isn't in square brackets is a gas. Each gas is the one written molecule, though some would condense or form dimers, as those of Al and Ga do strongly. Plane-wave PAW DFT, with no zero-point terms. Learned potentials proposed the structures, r²SCAN+rVV10 converged them, and any other method is a single point on those. RPBE has no dispersion term, so can put a state that dispersion binds, as it does a large adsorbed molecule, far too high. This sort missed our check against the temperatures at which chlorosilanes and TiCl₄ begin to etch fluoride powders, which tests only an order. Over 17 cases, the energy of an atom's whole removal from one flat face in r²SCAN+rVV10 put 28 of 38 like pairs (74%) in the measured order, where the mark was 75% and chance gives 50%. Those cases rest on seven slabs, and no other ligand or sort of surface was tested. With two or more ligands on the atom, one search alone can miss a far lower form. "], "members": [{"member": "α-AlF₃(01-12) at its fivefold site", "note": "[surface] + Hdmae → [Al with 1 dmae] + HF. With 1 dmae, 1 of the surface's own F has gone to a new site, and that state's energy includes this, on which the methods can differ much. dmae is 2-dimethylaminoethoxide.", "r²SCAN+rVV10": -1.27, "HSE06-D3(BJ)": -1.19, "rev-vdW-DF2": -1.12, "RPBE": 0.1, "ωB97M-V": -1.36}, {"member": "α-AlF₃(01-12) at its sixfold site", "note": "[surface] + Hdmae → [Al with 1 dmae] + HF. dmae is 2-dimethylaminoethoxide.", "r²SCAN+rVV10": -0.97, "HSE06-D3(BJ)": -0.86, "rev-vdW-DF2": -0.78, "RPBE": 0.54, "ωB97M-V": -1.05}, {"member": "α-AlF₃(01-12) with one added AlF₃ unit", "note": "[surface] + Hdmae → [Al with 1 dmae] + HF. dmae is 2-dimethylaminoethoxide.", "r²SCAN+rVV10": -1.16, "HSE06-D3(BJ)": -1.05, "rev-vdW-DF2": -0.96, "ωB97M-V": -1.25}]}, {"quantity": "the energy for the atom to leave with its ligands, in eV", "methods_and_checks": ["A model of a step in thermal atomic layer etching. Materials and reagents are varied systematically, so this pair needn't be a known or workable etch. Each value is the energy of its equation's right side less the left, so a large positive one is a very unfavourable step. What isn't in square brackets is a gas. Each gas is the one written molecule, though some would condense or form dimers, as those of Al and Ga do strongly. Plane-wave PAW DFT, with no zero-point terms. Learned potentials proposed the structures, r²SCAN+rVV10 converged them, and any other method is a single point on those. RPBE has no dispersion term, so can put a state that dispersion binds, as it does a large adsorbed molecule, far too high. This sort missed our check against the temperatures at which chlorosilanes and TiCl₄ begin to etch fluoride powders, which tests only an order. Over 17 cases, the energy of an atom's whole removal from one flat face in r²SCAN+rVV10 put 28 of 38 like pairs (74%) in the measured order, where the mark was 75% and chance gives 50%. Those cases rest on seven slabs, and no other ligand or sort of surface was tested. With two or more ligands on the atom, one search alone can miss a far lower form. "], "members": [{"member": "α-AlF₃(01-12) at its fivefold site", "note": "[Al with 1 dmae] → [vacancy] + AlF₂(dmae). With 1 dmae, 1 of the surface's own F has gone to a new site, and that state's energy includes this, on which the methods can differ much. In r²SCAN+rVV10 the vacancy can heal by 0.7 eV.", "r²SCAN+rVV10": 6.06, "HSE06-D3(BJ)": 5.54, "rev-vdW-DF2": 5.1, "RPBE": 2.62, "ωB97M-V": 5.92}, {"member": "α-AlF₃(01-12) at its sixfold site", "note": "[Al with 1 dmae] → [vacancy] + AlF₂(dmae). In r²SCAN+rVV10 the vacancy can heal by 0.8 eV.", "r²SCAN+rVV10": 5.82, "HSE06-D3(BJ)": 5.28, "rev-vdW-DF2": 4.81, "RPBE": 2.27, "ωB97M-V": 5.68}, {"member": "α-AlF₃(01-12) with one added AlF₃ unit", "note": "[Al with 1 dmae] → [vacancy] + AlF₂(dmae).", "r²SCAN+rVV10": 3.77, "HSE06-D3(BJ)": 3.36, "rev-vdW-DF2": 3.03, "ωB97M-V": 3.67}]}, {"quantity": "the energy of the whole removal from this site, in eV", "methods_and_checks": ["A model of a step in thermal atomic layer etching. Materials and reagents are varied systematically, so this pair needn't be a known or workable etch. Each value is the energy of its equation's right side less the left, so a large positive one is a very unfavourable step. What isn't in square brackets is a gas. Each gas is the one written molecule, though some would condense or form dimers, as those of Al and Ga do strongly. Plane-wave PAW DFT, with no zero-point terms. Learned potentials proposed the structures, r²SCAN+rVV10 converged them, and any other method is a single point on those. RPBE has no dispersion term, so can put a state that dispersion binds, as it does a large adsorbed molecule, far too high. This sort missed our check against the temperatures at which chlorosilanes and TiCl₄ begin to etch fluoride powders, which tests only an order. Over 17 cases, the energy of an atom's whole removal from one flat face in r²SCAN+rVV10 put 28 of 38 like pairs (74%) in the measured order, where the mark was 75% and chance gives 50%. Those cases rest on seven slabs, and no other ligand or sort of surface was tested. With two or more ligands on the atom, one search alone can miss a far lower form. "], "members": [{"member": "α-AlF₃(01-12) at its fivefold site", "note": "[surface] + Hdmae → [vacancy] + AlF₂(dmae) + HF. In r²SCAN+rVV10 the vacancy can heal by 0.7 eV.", "r²SCAN+rVV10": 4.78, "HSE06-D3(BJ)": 4.35, "rev-vdW-DF2": 3.98, "RPBE": 2.72, "ωB97M-V": 4.57}, {"member": "α-AlF₃(01-12) at its sixfold site", "note": "[surface] + Hdmae → [vacancy] + AlF₂(dmae) + HF. In r²SCAN+rVV10 the vacancy can heal by 0.8 eV.", "r²SCAN+rVV10": 4.85, "HSE06-D3(BJ)": 4.42, "rev-vdW-DF2": 4.03, "RPBE": 2.8, "ωB97M-V": 4.63}, {"member": "α-AlF₃(01-12) with one added AlF₃ unit", "note": "[surface] + Hdmae → [vacancy] + AlF₂(dmae) + HF.", "r²SCAN+rVV10": 2.6, "HSE06-D3(BJ)": 2.31, "rev-vdW-DF2": 2.07, "RPBE": 1.3, "ωB97M-V": 2.42}], "agreement": {"margin": 0.03, "all methods but RPBE": {"on_each_member's_sign": {"agree": 3, "disagree": 0}, "on_each_pair's_order": {"agree": 3, "disagree": 0}}, "all methods": {"on_each_member's_sign": {"agree": 3, "disagree": 0}, "on_each_pair's_order": {"agree": 3, "disagree": 0}}, "HSE06-D3(BJ) against r²SCAN+rVV10": {"on_each_member's_sign": {"agree": 3, "disagree": 0}, "on_each_pair's_order": {"agree": 3, "disagree": 0}, "mean_difference": -0.383, "mean_absolute_difference_as_percent_of_the_mean_size": 9.4, "mean_absolute_difference_in_changes_between_members_as_percent_of_their_mean_size": 6.2}, "rev-vdW-DF2 against r²SCAN+rVV10": {"on_each_member's_sign": {"agree": 3, "disagree": 0}, "on_each_pair's_order": {"agree": 3, "disagree": 0}, "mean_difference": -0.717, "mean_absolute_difference_as_percent_of_the_mean_size": 17.6, "mean_absolute_difference_in_changes_between_members_as_percent_of_their_mean_size": 12.9}, "ωB97M-V against r²SCAN+rVV10": {"on_each_member's_sign": {"agree": 3, "disagree": 0}, "on_each_pair's_order": {"agree": 3, "disagree": 0}, "mean_difference": -0.203, "mean_absolute_difference_as_percent_of_the_mean_size": 5.0, "mean_absolute_difference_in_changes_between_members_as_percent_of_their_mean_size": 1.8}, "RPBE against r²SCAN+rVV10": {"on_each_member's_sign": {"agree": 3, "disagree": 0}, "on_each_pair's_order": {"agree": 3, "disagree": 0}, "mean_difference": -1.8, "mean_absolute_difference_as_percent_of_the_mean_size": 44.2, "mean_absolute_difference_in_changes_between_members_as_percent_of_their_mean_size": 33.8}}}]}